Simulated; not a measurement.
{"formula": "Ag2MgSnS4", "space_group": "I-4", "property": "quasiparticle band gap", "method": {"name": "G₀W₀ from r²SCAN with the DFT code's correction for the incomplete basis, without phonons or spin–orbit coupling, but for the values that name the coupling", "program": "The DFT code, with the basis correction from", "known_error": "In our tests on 29 compounds of Ag, G₀W₀ from r²SCAN with the basis correction and the self-energy's diagonal alone missed 16 measured band gaps by 0.2 eV on average (by 7% in the median) and by 0.4 at worst, and was too wide in 4 and too narrow in 12. It lay from 0.27 eV below to 0.70 eV above the 13 measured optical gaps, which excitons can lower, and differed from them by 9% in the median. Spin–orbit coupling was included in those tests."}, "notes": ["For the gap with spin–orbit coupling, each band edge is moved as the coupling moves it in r²SCAN.", "Excitons absorb light below this gap: by some tens of meV in a covalent semiconductor, by up to several tenths of an eV in an oxide, and by 1 to 4 eV where molecular ions or separate groups, such as NO₂⁻ or VO₄³⁻, hold them."], "structure": {"cell": {"a": 5.84, "c": 11.214}, "sites": [["Ag", "2a", 0, 0, 0], ["Ag", "2c", 0, 0.5, 0.25], ["Mg", "2b", 0, 0, 0.5], ["Sn", "2d", 0, 0.5, 0.75], ["S", "8g", 0.2306, 0.254, 0.6254]], "relaxed_in": "r²SCAN", "starting_structure": "a calculated one from the Alexandria database"}, "values": {"band_gap_eV": 2.27, "gap_type": "direct", "valence_top_at": "Γ", "conduction_bottom_at": "Γ", "least_direct_gap_eV": 2.27, "numerical_error_eV": 0.25, "quasiparticle_weight_at_valence_top": 0.76, "quasiparticle_weight_at_conduction_bottom": 0.79, "gap_between_the_same_states_in_r²SCAN_eV": 1.26, "gap_between_the_same_states_with_bare_exchange_eV": 8.1, "band_gap_with_spin_orbit_eV": 2.26, "least_direct_gap_with_spin_orbit_eV": 2.26}, "ground_state": {"method": "r²SCAN", "program": "dft", "energy_above_hull_meV_per_atom": 5, "band_gap_eV": 1.26, "band_gap_with_spin_orbit_eV": 1.25, "magnetic_order": "none"}, "notes_on_the_results": {"notes": ["On 64 k-points, with the screening and the empty bands cut off at 100 eV, G₀W₀'s gap is an unconverged 1.93 eV between the final edge states. Extrapolating the mesh, from 32 and 64 points, changes that by +0.02 eV. The DFT code's own correction for the incomplete basis, taken from two further runs on that finer mesh, one without it and one with it and with the program's own choice of bands and screening cutoff, changes it by +0.33 eV. The numerical error is about ±0.25 eV, mostly from the basis. The basis's share of that error isn't measured for this crystal, but is taken as 40% of the correction, and at least 0.25 eV.", "The compact d levels of Ag converge very slowly with the basis in GW, so where they form a band edge, the gap rests on the DFT code's correction for that basis, and may be off by a few tenths of an eV.", "Spin–orbit coupling changes r²SCAN's gap by under 0.02 eV.", "As is usual, this G₀W₀ takes only the self-energy's diagonal, and linearises the quasiparticle equation. The weights Z are from the runs without the basis correction.", "The DFT code gives the quasiparticle levels and their correction for the basis, and our own scripts extrapolate them in k-points and interpolate them onto a denser mesh of k-points."]}, "run_times": {"this_property": ["G₀W₀@r²SCAN quasiparticle energies with their ground state (8 atoms, 32 k-points, 477 bands, 100 eV screening cutoff): 43 s on 4 vCPUs (AMD EPYC).", "G₀W₀@r²SCAN quasiparticle energies with their ground state (8 atoms, 4×4×4 k-mesh, 477 bands, 100 eV screening cutoff): 29 s on 16 vCPUs (AMD EPYC).", "r²SCAN single point with band energies (8 atoms, 4×4×4 k-mesh, bands at 11 k-points): 8 s on 4 vCPUs (AMD EPYC).", "G₀W₀@r²SCAN quasiparticle energies without the basis correction, with their ground state (8 atoms, 4×4×4 k-mesh, 477 bands, 100 eV screening cutoff): 7.2 min on 4 vCPUs (Intel Xeon).", "G₀W₀@r²SCAN quasiparticle energies with the basis correction, with their ground state (8 atoms, 4×4×4 k-mesh, 287 bands, 100 eV screening cutoff): 5.9 min on 4 vCPUs (Intel Xeon).", "r²SCAN+SOC single point with band energies (8 atoms, 4×4×4 k-mesh, with a search for the band edges over many further k-points): 12 s on 16 vCPUs (AMD EPYC).", "Together these used 67 vCPU-minutes."]}}